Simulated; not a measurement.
{"formula": "Y2Pt2Sn", "space_group": "Cmmm", "property": "relaxed structure and formation energy", "method": {"name": "r²SCAN", "program": "our DFT code", "known_error": "On alloys and other crystals with few anions or none in our tests, it missed measured formation enthalpies by 0.05 eV per atom and volumes by 1.5% on average. Its competing phases and elements may have used any of our builds. Put on one zero, their energies agreed within 0.13 meV per atom in nine of ten, but about one magnetic run in fifty ended in another state."}, "notes": ["A learned potential took the relaxation's first steps, and DFT finished it. No distortion of lower symmetry was looked for, except any that an order of spins or orbitals brings, so the crystal may be unstable against one.", "The values with spin–orbit coupling rest on a further run, with no atom moved. All the others leave it out. In our tests on six compounds, our DFT code and VASP differed by 0.01 eV per atom on average in the coupling's effect on the formation energy.", "The hull is built from a list of measured and predicted phases of these elements, in the same method. Most of those were relaxed by a learned potential and then loosely by DFT, which in a few left the potential's cell as it was.", "In our tests the cohesive energies of 22 transition metals missed by 0.4 eV per atom on average, and a compound carries its elements' errors in proportion.", "The states at the Fermi level are averaged over about 0.1 eV.", "The formation energy is relative to hcp Y (ferromagnetic in r²SCAN, unlike the real metal; the moments lower that metal by about 40 meV per Y atom), fcc Pt and grey Sn.", "r²SCAN puts grey tin, the reference for Sn, about 0.1 eV per atom too far below white tin, the metal (against the real difference in Mehl et al., arXiv:2010.07168). So a metal's formation energy can be about 0.1 eV too high for each Sn atom, as our fit to measured intermetallics also finds, with a wide scatter. That changes its energy above the hull only where elemental Sn is a competing phase."], "values": {"formation_energy_eV_per_atom": -1.179, "energy_above_hull_meV_per_atom": 72, "cohesive_energy_eV_per_atom": 5.75, "band_gap_eV": 0.0, "states_at_fermi_level_per_eV_per_atom": 0.5, "unenhanced_sommerfeld_coefficient_mJ_per_K2_per_mol_of_atoms": 1.17, "density_g_per_cm3": 10.13, "volume_Å3_per_atom": 22.52, "magnetic_order": "none", "formation_energy_with_spin_orbit_eV_per_atom": -1.155, "band_gap_with_spin_orbit_eV": 0.0, "states_at_fermi_level_with_spin_orbit_per_eV_per_atom": 0.53, "dimensions_of_bonding": 3, "is_polar": false, "nearest_neighbours_Å": {"Pt–Sn": 2.73, "Y–Pt": 2.91}, "neighbours": {"Y": "6 Pt (4 at 2.91 and 2 at 3.13 Å), 4 Sn at 3.42 Å and 2 Y at 3.63 Å", "Pt": "1 Sn at 2.73 Å, 2 Pt at 2.78 Å and 6 Y (4 at 2.91 and 2 at 3.13 Å)", "Sn": "2 Pt at 2.73 Å (180° apart) and 8 Y at 3.42 Å"}, "shortest_distances_of_other_pairs_Å": {"Sn–Sn": 3.63}, "lowest_mixture_of_other_formulas": [{"formula": "YPtSn", "space_group": "P-62m", "share_of_atoms": 0.6, "formation_energy_eV_per_atom": -1.183, "structure_is_by_analogy": true}, {"formula": "YPt", "space_group": "Pnma", "share_of_atoms": 0.4, "formation_energy_eV_per_atom": -1.351, "structure_is_from": "the Materials Project"}], "energy_above_that_mixture_meV_per_atom": 72}, "structure": {"cell": {"a": 4.275, "b": 14.495, "c": 3.634}, "sites": [["Y", "4i", 0, 0.1354, 0], ["Pt", "4j", 0, 0.3115, 0.5], ["Sn", "2c", 0.5, 0, 0.5]], "relaxed_in": "r²SCAN", "before_relaxation": {"source": "a calculated one from the Alexandria database", "space_group": "Cmmm", "cell": {"a": 4.346, "b": 14.506, "c": 3.621}, "sites": [["Y", "4i", 0, 0.1347, 0], ["Pt", "4j", 0, 0.3103, 0.5], ["Sn", "2c", 0.5, 0, 0.5]]}}, "notes_on_the_results": {"notes": ["Another structure of this formula, one built by analogy with a form of Y₂Ni₂Sn, in space group Immm, lies 11 meV per atom above the crystal.", "No lower state came from starting with parallel or opposed spins."]}, "run_times": {"relaxation_and_ground_state": ["The learned potential PET-MAD, first guess at the structure, which DFT may not use (5 atoms): 13 s on 4 vCPUs (Intel Xeon).", "Our DFT code, r²SCAN single point, 12 runs: from 8 s (5 atoms, 270 k-points, light settings) to 40 s (10 atoms, 160 k-points, spin-polarised, light settings) on 4 vCPUs, summing to 3.2 min.", "Our DFT code, r²SCAN single point, 2 runs (10 atoms, spin-polarised, light settings): 9 s (168 k-points) and 13 s (192 k-points) on 16 vCPUs (Intel Xeon).", "Our DFT code, r²SCAN relaxation (5 atoms, 320 k-points, 6 steps): 21 s on 4 vCPUs (Intel Xeon).", "Our DFT code, r²SCAN single point with band energies (5 atoms, 384 k-points, bands at 334 k-points): 27 s on 4 vCPUs (AMD EPYC).", "Our DFT code, r²SCAN single point with density of states (5 atoms, 160 k-points, 1,280-point k-mesh for the density of states): 34 s on 4 vCPUs (AMD EPYC).", "Our DFT code, r²SCAN+SOC single point with density of states (5 atoms, 160 k-points, 1,280-point k-mesh for the density of states): 20 s on 16 vCPUs (Intel Xeon).", "Together these used 30 vCPU-minutes."]}}